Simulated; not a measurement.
{"formula": "Sr6InSi2", "space_group": "Immm", "property": "plasma frequency and Fermi velocity", "method": {"name": "r²SCAN", "program": "The DFT code and BoltzTraP2 26.3.1", "known_error": "In our tests on 28 metals, its plasma frequencies missed the measured ones by 13% in the median and were mostly too high, most of all in the magnets Fe and FeSn, at 1.7 and 2.6 times the measured."}, "notes": ["BoltzTraP2 interpolated the bands from 1000 irreducible k-points. The sums over the Fermi surface are at 300 K, without spin–orbit coupling. The plasma frequency is Drude's, unscreened. All electrons are taken to have one mean free path λ, which isn't calculated. Correlations that make electrons heavier are left out.", "These are the figures of the magnetic order that is given, and can change much with that order."], "caution": "The crystal's structure or ground state is in some doubt; see the notes after the results.", "structure": {"cell": {"a": 10.576, "b": 10.862, "c": 11.458}, "sites": [["Sr", "8l", 0, 0.1935, 0.2459], ["Sr", "8m", 0.3202, 0, 0.3343], ["Sr", "8n", 0.2788, 0.1794, 0], ["In", "2a", 0, 0, 0], ["In", "2c", 0.5, 0.5, 0], ["Si", "4g", 0, 0.3289, 0], ["Si", "4j", 0.5, 0, 0.1062]], "relaxed_in": "r²SCAN", "starting_structure": "a calculated one from the Alexandria database"}, "values": {"plasma_frequency_eV": 1.95, "rms_fermi_velocity_1e5_m_per_s": 2.97, "resistivity_times_mean_free_path_1e-16_ohm_m2": 52.1, "lowest_plasma_frequency_eV": 0.77, "highest_plasma_frequency_eV": 2.66, "resistivity_times_mean_free_path_along_best_axis_1e-16_ohm_m2": 36.2, "resistivity_times_mean_free_path_along_worst_axis_1e-16_ohm_m2": 142, "spin_polarisation_of_current_percent": -36}, "ground_state": {"method": "r²SCAN", "program": "dft", "energy_above_hull_meV_per_atom": 54, "magnetic_order": "ferromagnetic"}, "notes_on_the_results": {"notes": ["The plasma frequency is 2.66 eV along b, 1.93 along c and 0.77 along a, with a root mean square of 1.95.", "The resistivity times λ is 36.2 × 10⁻¹⁶ Ω m² along b, 43.6 along c and 142 along a, with a harmonic mean of 52.1.", "The mean plasma frequency is 1.10 eV for the majority spin and 1.60 eV for the minority spin, which add in squares. In these sums the two spins have 0.50 and 0.10 states per eV and atom, with root-mean-square velocities of 1.85 and 5.91 × 10⁵ m/s. With one relaxation time, the current's spin polarisation is 36%, in favour of the minority spin.", "The remaining notes are on the crystal's structure and ground state.", "DFT often gives a metal weak moments that the real one lacks, so this one's may not be real."]}, "run_times": {"this_property": ["r²SCAN single point with band energies, 10 runs (18 atoms, 192 k-points, spin-polarised): from 61 s (bands at 25 k-points) to 4.4 min (bands at 320 k-points) on 16 vCPUs (AMD EPYC), summing to 25 min.", "BoltzTraP2, band interpolation and Boltzmann transport, 5 runs (18 atoms, 16 bands): from 4 s (25 irreducible k-points) to 13 s (1,000 irreducible k-points) on 4 vCPUs (AMD EPYC), summing to 33 s.", "Together these used 6.6 vCPU-hours."]}}